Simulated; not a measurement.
{"formula": "Ti2Ni2InSb", "space_group": "I-42d", "property": "piezoelectric response", "method": {"name": "r²SCAN, from the Berry phases and stresses of strained cells, the Born charges and the vibrations at Γ, at 0 K", "program": "dft", "known_error": "In our tests of r²SCAN on three crystals like wurtzite, d₃₃ was 2 to 20% from the measured one, and a soft crystal's coefficients, or those whose electrons' and atoms' parts largely cancel, can be much further off."}, "notes": ["The coefficients are the independent ones of one domain, in Voigt's notation, with x along a and y in the plane of a and b. e is for a held strain, and d for a free crystal. Both change sign in the inverted crystal.", "The values leave out spin–orbit coupling.", "The remaining notes are on the crystal's structure and ground state.", "In an intermetallic compound, boride, carbide or silicide of a transition metal, the gap in r²SCAN can be too wide as well as too narrow."], "values": {"largest_longitudinal_e_C_per_m2": 0.87, "largest_longitudinal_d_pC_per_N": 6.2, "largest_shear_d_pC_per_N": 11.0, "size_of_hydrostatic_d_pC_per_N": 0.0, "largest_longitudinal_g_mV_m_per_N": 22.5, "largest_thickness_coupling_k2_percent": 1.2, "largest_shear_thickness_coupling_k2_percent": 3.0, "largest_clamped_film_e31f_C_per_m2": 0.88, "largest_harvesting_figure_GPa": 2.8, "e_C_per_m2": {"e14": 0.76, "e36": 0.73}, "d_pC_per_N": {"d14": 11.0, "d36": 10.5}, "elastic_constants_GPa": {"C11": 241, "C12": 81.3, "C13": 82.5, "C33": 238, "C44": 69.1, "C66": 69.9}}, "structure": {"cell": {"a": 5.901, "c": 11.818}, "sites": [["Ti", "8c", 0, 0, 0.2461], ["Ni", "8d", 0.2599, 0.25, 0.125], ["In", "4a", 0, 0, 0], ["Sb", "4b", 0, 0, 0.5]], "relaxed_in": "r²SCAN", "starting_structure": "a calculated one from the Open Quantum Materials Database"}, "ground_state": {"method": "r²SCAN", "program": "dft", "energy_above_hull_meV_per_atom": 0, "magnetic_order": "none"}, "notes_on_the_results": {"notes": ["The longitudinal e is largest in size along (x, y, z) = (0.58, 0.58, 0.58), at +0.87 C/m². Of that, +0.18 comes from the electrons with the atoms held, and +0.69 from the atoms' shifts.", "A plate's most nearly longitudinal thickness vibration has a coupling k² of up to 1.2%, with the plate's normal along (x, y, z) = (0.58, 0.58, 0.58). Along it, the static permittivity with the cell held is 30.4, and the stiffness against stretching is 227 GPa. A shear thickness vibration's k² is up to 3.0%, with the normal along the lattice's [110]. Its motion is along (x, y, z) = (0.00, 0.00, 1.00), with an e of 0.76 C/m² in size and a stiffness at zero field of 69.1 GPa. The static permittivity along that normal is 30.5.", "In a film that its substrate holds in the plane, the transverse coefficient e₃₁,f, which is the charge on its faces for a stretch in the plane, is up to 0.88 C/m² in size, with the film's normal along (x, y, z) = (0.42, 0.81, 0.42). With that normal, e₃₁,f is −0.88 C/m² for a stretch along (x, y, z) = (−0.71, 0.00, 0.71), against −0.27 for one across that. Of the −0.88, −0.18 comes from the electrons with the atoms held, and −0.70 from the atoms' shifts, to which the vibration at 247 cm⁻¹ (46% Ti and 46% Ni, by kinetic energy) gives −0.44. The harvesting figure e₃₁,f²/ε is up to 2.8 GPa, with the normal along (x, y, z) = (0.42, 0.80, 0.42), where the film's relative permittivity is 30.9.", "In size, the largest longitudinal d is 6.2 pC/N, along (x, y, z) = (0.58, 0.58, 0.58). The largest voltage coefficient g of a plate with electrodes on its faces, which is d over the free crystal's permittivity, both along its normal, is 22.5 mV m/N, along (x, y, z) = (0.58, 0.58, 0.58). The largest shear coefficient of any cut is 11.0 pC/N in size, with the field along a, and the shear in the plane normal to the field. The crystal isn't polar, so an equal pressure on all sides gives no polarisation.", "The remaining notes are on the crystal's structure and ground state.", "An estimate puts this formula's other structure higher. It rests on a stored DFT result in the DFT code's r²SCAN."]}, "run_times": {"this_property": ["r²SCAN DFPT Γ-point phonons, permittivity and Born charges with their ground state (12 atoms, 200 k-points, further k-points of its own for the field's response): 1.9 min on 16 vCPUs (AMD EPYC).", "r²SCAN single point with Berry-phase polarisation (12 atoms, 8×8×8 k-mesh): 47 s on 4 vCPUs (AMD EPYC).", "r²SCAN single point with Berry-phase polarisation, 4 runs (12 atoms, 8×8×8 k-mesh): 23 to 26 s each on 16 vCPUs (AMD EPYC), summing to 1.7 min.", "Together these used 60 vCPU-minutes."]}}